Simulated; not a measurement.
{"material": "TiOs on InAlP₂(001)", "family": "metallic compounds on III–V and II–VI semiconductors", "design": {"semiconductor": "InAlP2", "face": "(001)", "contact": "TiOs"}, "name": "TiOs on InAlP₂(001)", "semiconductor": "InAlP2", "semiconductor_face": "(001)", "contact": "TiOs", "contact_structure": "relaxed from COD 1537945", "contact_space_group": "Pm-3m", "spin": "none, so any magnetic order is left out", "terminating_element": null, "segregated_element": null, "method": "Periodic cells of alternating semiconductor and contact, each with two interfaces and its own orientation of the contact, which takes the strain. The learned potential PET-MAD chose each cell's endings and arrangement. Our DFT code then relaxed all but the semiconductor's middle in r²SCAN (PAW, 480 eV). A barrier joins r²SCAN's Fermi level to the bulk's HSE06 band edges through the electrostatic potential in that middle, with spin–orbit coupling in the valence edge. It and the interface energy are means of the cell's two interfaces. The interface energy is against the bulk semiconductor and the strained contact, whose strain energy is the learned potential's, at the chemical potentials given, which are in the middle of any range that is left free, and against the pure element for any added atoms. That with no reservoir has each cell at the potentials that favour it least, of those that the two crystals allow with the difference between the two mixed elements held as given. A relaxation has settled once its forces are under 0.12 eV/Å and the next step promises under 0.03 eV, or once they are under 0.35 eV/Å and two steps have gained under 0.03 eV.", "check_against_measurements": {"summary": "This method failed its comparison with measurements on such contacts. Against 47 published barriers of cleanly laid contacts on III–V crystals, nearly all pure metals and two on an antimony-covered face, it was 0.30 eV off (root mean square), and 0.19 eV too low on average. The difference between two contacts on one crystal was 0.22 eV off, which is worse than the 0.17 eV of predicting none, though the difference between two semiconductors under one metal did beat that. These compounds, the ordered alloys and interface energies are unchecked. So these values are this method's, and aren't known to be a real contact's.", "properties": {}}, "notes": ["with one cell, the barrier is that of the arrangement found, and another search could give a different one", "every interface is clean and at 0 K; the search lets the outer 3 to 4 Å of each crystal mix, which for a reactive metal can take up most or all of the contact, as that may be only 11 Å thick", "the search is short and can miss the lowest arrangement, and the barriers have no image lowering or band bending", "the k-mesh is shifted to leave out the zone's centre, so states at a band's very edge aren't sampled; a negative barrier means that the Fermi level lies in the band, and its size is rough", "VASP supplied the band edges' small steps from the k-mesh to the true extrema, and the spin–orbit shift", "the two mixed elements' chemical potentials differ as the energies of formation of InP and AlP do, or as nearly as the contact allows", "InAlP₂ is an ordered crystal, which stands for the alloy with equal parts"], "caution": "Some of these results are doubtful; see the notes after them.", "electron_barrier_eV": 0.97, "hole_barrier_eV": 1.26, "hse06_band_gap_eV": 2.23, "interface_energy_J_per_m2": 0.62, "interface_energy_with_no_reservoir_J_per_m2": 1.56, "values_are": "means over the cells", "cells_without_a_result": 0, "barrier_standard_error_eV": 0.14, "barrier_standard_error_is": "from the difference between a cell's two interfaces", "chemical_potentials_against_the_elements_eV": {"In": -0.36, "Al": -1.1, "P": -0.36, "Ti": -0.81, "Os": -0.81}, "cells": [{"contact_face": "(100)", "contact_strains_percent": [3.0, 3.0], "area_angstrom2": 80.5, "formula": "Al20In20Os32P48Ti40", "electron_barrier_eV": 0.97, "hole_barrier_eV": 1.26, "interface_energy_J_per_m2": 0.62, "rough_electron_barriers_at_the_semiconductors_upper_and_lower_faces_from_the_field_in_its_middle_eV": [0.83, 1.12], "k_mesh": [4, 4, 1], "largest_force_eV_per_angstrom": 0.107, "relaxation_settled": true, "thickest_mixed_layer_angstrom": 0.0, "contact_atoms": 72, "contact_atoms_over_3.6_angstrom_from_the_semiconductors": 43, "structure_from_the_learned_potential": {"lattice_angstrom": [[4.012, 8.024, 0.0], [-8.024, 4.012, 0.0], [-3.22, -1.936, 38.198]], "species": ["Ti", "Ti", "Ti", "Ti", "Ti", "Ti", "Ti", "Ti", "Os", "Os", "Os", "Os", "Os", "Os", "Os", "Os", "Ti", "Ti", "Ti", "Ti", "Ti", "Ti", "Ti", "Ti", "P", "P", "P", "P", "P", "P", "P", "In", "In", "In", "In", "In", "P", "P", "P", "P", "P", "Al", "Al", "Al", "Al", "Al", "P", "P", "P", "P", "P", "In", "In", "In", "In", "In", "P", "P", "P", "P", "P", "Al", "Al", "Al", "Al", "Al", "P", "P", "P", "P", "P", "In", "In", "In", "In", "In", "P", "P", "P", "P", "P", "Al", "Al", "Al", "Al", "Al", "P", "P", "P", "P", "P", "In", "In", "In", "In", "In", "P", "P", "P", "P", "P", "Al", "Al", "Al", "Al", "Al", "P", "P", "P", "P", "P", "P", "Ti", "Ti", "Ti", "Ti", "Ti", "Ti", "Ti", "Ti", "Os", "Os", "Os", "Os", "Os", "Os", "Os", "Os", "Ti", "Ti", "Ti", "Ti", "Ti", "Ti", "Ti", "Ti", "Os", "Os", "Os", "Os", "Os", "Os", "Os", "Os", "Ti", "Ti", "Ti", "Ti", "Ti", "Ti", "Ti", "Ti", "Os", "Os", "Os", "Os", "Os", "Os", "Os", "Os"], "cartesian_positions_angstrom": [[-2.88, 4.459, -16.08], [-3.876, 7.469, -16.06], [0.143, 5.464, -16.053], [-0.859, 8.475, -16.04], [1.15, 2.445, -16.059], [-1.87, 1.443, -16.048], [3.15, 6.471, -16.041], [-5.876, 3.466, -16.033], [-3.881, 2.448, -14.549], [-1.852, 6.462, -14.548], [-0.859, 3.451, -14.592], [0.131, 0.433, -14.55], [-2.86, 9.482, -14.522], [1.137, 7.452, -14.518], [2.142, 4.47, -14.526], [-4.876, 5.459, -14.508], [-2.876, 4.471, -13.06], [-3.892, 7.449, -13.01], [1.171, 2.422, -12.966], [0.148, 5.447, -12.926], [-0.862, 8.461, -12.888], [-1.881, 1.451, -12.882], [3.145, 6.445, -12.908], [-5.876, 3.503, -12.853], [-3.866, 2.533, -12.026], [-2.888, 9.443, -12.005], [0.118, 0.464, -12.04], [1.138, 7.477, -11.897], [-1.965, 6.438, -11.955], [2.178, 4.307, -11.866], [-0.848, 3.457, -12.11], [-5.987, 5.732, -10.075], [2.009, 5.998, -9.818], [-1.997, 2.531, -9.745], [-1.962, 10.746, -9.775], [-2.059, 5.366, -9.574], [-4.115, 6.048, -8.282], [0.079, 1.978, -8.356], [0.026, 6.004, -8.257], [-0.016, 10.025, -8.277], [-3.981, 10.06, -8.308], [-4.003, 8.038, -7.016], [0.07, 3.965, -6.997], [-0.008, 8.035, -6.998], [-4.036, 4.022, -6.967], [-0.027, 0.024, -6.998], [-6.046, 4.007, -5.686], [2.043, 4.014, -5.682], [1.993, 8.03, -5.697], [-1.979, 4.011, -5.722], [-2.01, 8.02, -5.708], [-2.006, 10.03, -4.14], [-6.018, 6.018, -4.14], [2.006, 6.018, -4.14], [-2.006, 2.006, -4.14], [-2.006, 6.018, -4.14], [0.0, 10.03, -2.588], [-4.012, 6.018, -2.588], [-4.012, 10.03, -2.588], [0.0, 2.006, -2.588], [0.0, 6.018, -2.588], [-4.012, 4.012, -1.294], [-4.012, 8.024, -1.294], [0.0, 0.0, -1.294], [0.0, 4.012, -1.294], [0.0, 8.024, -1.294], [-6.018, 4.012, 0.0], [2.006, 4.012, 0.0], [2.006, 8.024, 0.0], [-2.006, 4.012, 0.0], [-2.006, 8.024, 0.0], [-2.006, 10.03, 1.552], [-6.018, 6.018, 1.552], [2.006, 6.018, 1.552], [-2.006, 2.006, 1.552], [-2.006, 6.018, 1.552], [0.0, 10.03, 3.104], [-4.012, 6.018, 3.104], [-4.012, 10.03, 3.104], [0.0, 2.006, 3.104], [0.0, 6.018, 3.104], [-4.012, 4.012, 4.398], [-4.012, 8.024, 4.398], [0.0, 0.0, 4.398], [0.0, 4.012, 4.398], [0.0, 8.024, 4.398], [-6.008, 3.939, 5.687], [2.015, 3.958, 5.682], [1.997, 8.049, 5.685], [-2.009, 4.076, 5.705], [-2.013, 8.029, 5.739], [1.956, 5.998, 7.152], [-5.895, 5.93, 7.208], [-2.045, 2.062, 7.219], [-1.991, 6.051, 7.329], [-2.069, 10.018, 7.333], [0.078, 1.965, 8.64], [-4.162, 10.038, 8.83], [-4.039, 2.069, 8.836], [0.061, 6.056, 8.847], [-3.984, 5.953, 8.947], [3.244, 8.151, 9.871], [0.197, 3.927, 9.954], [0.601, 8.122, 10.095], [-4.397, 8.014, 10.093], [-3.758, 3.943, 10.36], [-1.6, 3.251, 11.251], [-6.144, 7.441, 11.71], [-3.005, 8.431, 11.983], [-3.902, 11.628, 12.012], [0.854, 6.467, 12.062], [-0.11, 9.673, 12.065], [2.013, 8.721, 12.659], [-5.101, 9.533, 12.908], [-0.181, 4.431, 12.986], [-4.107, 6.448, 13.034], [-1.05, 7.545, 13.037], [-2.058, 10.559, 13.052], [-3.095, 3.637, 13.069], [-7.043, 5.581, 13.112], [-2.083, 5.55, 14.536], [-6.072, 7.555, 14.536], [0.953, 6.554, 14.538], [-4.1, 11.56, 14.541], [-3.1, 8.541, 14.543], [-5.109, 4.551, 14.565], [-1.05, 2.511, 14.563], [-0.051, 9.538, 14.566], [1.936, 8.548, 16.039], [-5.096, 9.561, 16.066], [-0.077, 4.548, 16.083], [-1.071, 7.54, 16.085], [-4.084, 6.537, 16.101], [-2.08, 10.558, 16.094], [-3.078, 3.538, 16.106], [-7.099, 5.543, 16.115], [-4.087, 11.552, 17.569], [-3.081, 8.545, 17.57], [-0.066, 9.546, 17.572], [0.936, 6.54, 17.569], [-6.088, 7.547, 17.579], [-5.084, 4.533, 17.6], [-2.074, 5.536, 17.592], [-1.074, 2.528, 17.594], [-5.09, 9.547, 19.11], [-4.084, 6.543, 19.125], [-1.073, 7.543, 19.113], [-0.07, 4.536, 19.121], [-7.094, 5.537, 19.121], [-2.078, 10.546, 19.108], [-3.081, 3.526, 19.122], [1.93, 8.542, 19.102], [-4.084, 11.549, 20.627], [-3.082, 8.539, 20.633], [-0.069, 9.54, 20.622], [0.935, 6.533, 20.633], [-6.087, 7.54, 20.644], [-5.084, 4.532, 20.642], [-2.075, 5.532, 20.644], [-1.072, 2.522, 20.643]]}, "structure_relaxed_in_r2scan": {"lattice_angstrom": [[4.012, 8.024, 0.0], [-8.024, 4.012, 0.0], [-3.24, -1.929, 38.118]], "species": ["Ti", "Ti", "Ti", "Ti", "Ti", "Ti", "Ti", "Ti", "Os", "Os", "Os", "Os", "Os", "Os", "Os", "Os", "Ti", "Ti", "Ti", "Ti", "Ti", "Ti", "Ti", "Ti", "P", "P", "P", "P", "P", "P", "P", "In", "In", "In", "In", "In", "P", "P", "P", "P", "P", "Al", "Al", "Al", "Al", "Al", "P", "P", "P", "P", "P", "In", "In", "In", "In", "In", "P", "P", "P", "P", "P", "Al", "Al", "Al", "Al", "Al", "P", "P", "P", "P", "P", "In", "In", "In", "In", "In", "P", "P", "P", "P", "P", "Al", "Al", "Al", "Al", "Al", "P", "P", "P", "P", "P", "In", "In", "In", "In", "In", "P", "P", "P", "P", "P", "Al", "Al", "Al", "Al", "Al", "P", "P", "P", "P", "P", "P", "Ti", "Ti", "Ti", "Ti", "Ti", "Ti", "Ti", "Ti", "Os", "Os", "Os", "Os", "Os", "Os", "Os", "Os", "Ti", "Ti", "Ti", "Ti", "Ti", "Ti", "Ti", "Ti", "Os", "Os", "Os", "Os", "Os", "Os", "Os", "Os", "Ti", "Ti", "Ti", "Ti", "Ti", "Ti", "Ti", "Ti", "Os", "Os", "Os", "Os", "Os", "Os", "Os", "Os"], "cartesian_positions_angstrom": [[-2.857, 4.452, -16.033], [-3.855, 7.466, -16.025], [0.164, 5.461, -16.003], [-0.843, 8.477, -15.988], [1.165, 2.446, -16.006], [-1.848, 1.445, -15.987], [3.174, 6.47, -15.995], [-5.86, 3.464, -15.989], [-3.86, 2.461, -14.547], [-1.844, 6.455, -14.534], [-0.84, 3.46, -14.563], [0.156, 0.436, -14.553], [-2.832, 9.486, -14.526], [1.161, 7.455, -14.512], [2.174, 4.472, -14.532], [-4.858, 5.462, -14.497], [-2.854, 4.469, -13.021], [-3.859, 7.455, -13.009], [1.2, 2.428, -12.954], [0.165, 5.444, -12.933], [-0.827, 8.463, -12.898], [-1.859, 1.455, -12.897], [3.18, 6.457, -12.94], [-5.852, 3.505, -12.819], [-3.85, 2.535, -12.019], [-2.86, 9.441, -12.008], [0.136, 0.472, -12.043], [1.167, 7.476, -11.888], [-1.945, 6.449, -11.95], [2.196, 4.333, -11.888], [-0.806, 3.454, -12.065], [-6.014, 5.71, -10.112], [1.986, 5.992, -9.826], [-2.024, 2.583, -9.701], [-1.982, 10.757, -9.782], [-2.079, 5.398, -9.568], [-4.148, 6.045, -8.3], [0.066, 1.972, -8.365], [0.008, 5.998, -8.259], [-0.049, 10.004, -8.286], [-4.003, 10.063, -8.324], [-4.025, 8.039, -7.026], [0.051, 3.956, -7.003], [-0.023, 8.023, -6.992], [-4.056, 4.016, -6.985], [-0.053, 0.02, -7.006], [-6.062, 4.008, -5.689], [2.025, 4.014, -5.68], [1.978, 8.029, -5.688], [-2.0, 4.01, -5.721], [-2.029, 8.02, -5.706], [-2.006, 10.03, -4.14], [-6.018, 6.018, -4.14], [2.006, 6.018, -4.14], [-2.006, 2.006, -4.14], [-2.006, 6.018, -4.14], [0.0, 10.03, -2.588], [-4.012, 6.018, -2.588], [-4.012, 10.03, -2.588], [0.0, 2.006, -2.588], [0.0, 6.018, -2.588], [-4.012, 4.012, -1.294], [-4.012, 8.024, -1.294], [0.0, 0.0, -1.294], [0.0, 4.012, -1.294], [0.0, 8.024, -1.294], [-6.018, 4.012, 0.0], [2.006, 4.012, 0.0], [2.006, 8.024, 0.0], [-2.006, 4.012, 0.0], [-2.006, 8.024, 0.0], [-2.006, 10.03, 1.552], [-6.018, 6.018, 1.552], [2.006, 6.018, 1.552], [-2.006, 2.006, 1.552], [-2.006, 6.018, 1.552], [0.0, 10.03, 3.104], [-4.012, 6.018, 3.104], [-4.012, 10.03, 3.104], [0.0, 2.006, 3.104], [0.0, 6.018, 3.104], [-4.012, 4.012, 4.398], [-4.012, 8.024, 4.398], [0.0, 0.0, 4.398], [0.0, 4.012, 4.398], [0.0, 8.024, 4.398], [-6.01, 3.943, 5.691], [2.012, 3.962, 5.686], [2.001, 8.057, 5.698], [-2.009, 4.078, 5.704], [-2.013, 8.039, 5.732], [1.95, 5.998, 7.169], [-5.905, 5.933, 7.212], [-2.04, 2.079, 7.238], [-1.992, 6.059, 7.321], [-2.062, 10.017, 7.34], [0.088, 1.991, 8.68], [-4.164, 10.041, 8.843], [-4.035, 2.076, 8.85], [0.048, 6.081, 8.864], [-3.989, 5.995, 8.939], [3.25, 8.154, 9.889], [0.165, 3.97, 9.996], [0.582, 8.134, 10.146], [-4.362, 8.026, 10.136], [-3.719, 3.992, 10.318], [-1.605, 3.219, 11.258], [-6.128, 7.402, 11.746], [-2.999, 8.427, 12.01], [-3.911, 11.619, 12.012], [0.849, 6.432, 12.04], [-0.103, 9.668, 12.062], [2.024, 8.735, 12.665], [-5.089, 9.586, 12.952], [-0.217, 4.426, 13.007], [-4.092, 6.413, 13.044], [-1.048, 7.51, 13.063], [-2.057, 10.555, 13.069], [-3.109, 3.63, 13.069], [-7.056, 5.558, 13.111], [-2.092, 5.537, 14.544], [-6.081, 7.542, 14.512], [0.943, 6.526, 14.526], [-4.092, 11.567, 14.54], [-3.115, 8.509, 14.537], [-5.108, 4.534, 14.567], [-1.059, 2.506, 14.565], [-0.053, 9.538, 14.565], [1.926, 8.538, 16.006], [-5.093, 9.55, 16.035], [-0.075, 4.54, 16.06], [-1.071, 7.54, 16.073], [-4.083, 6.529, 16.083], [-2.079, 10.54, 16.073], [-3.079, 3.52, 16.089], [-7.101, 5.532, 16.092], [-4.09, 11.551, 17.551], [-3.084, 8.545, 17.547], [-0.073, 9.545, 17.561], [0.932, 6.54, 17.548], [-6.091, 7.547, 17.547], [-5.09, 4.533, 17.578], [-2.077, 5.538, 17.576], [-1.079, 2.527, 17.577], [-5.09, 9.55, 19.079], [-4.081, 6.542, 19.099], [-1.073, 7.543, 19.099], [-0.073, 4.539, 19.093], [-7.096, 5.538, 19.089], [-2.079, 10.546, 19.08], [-3.082, 3.527, 19.101], [1.93, 8.542, 19.074], [-4.084, 11.553, 20.577], [-3.086, 8.548, 20.577], [-0.07, 9.548, 20.585], [0.932, 6.541, 20.574], [-6.088, 7.544, 20.591], [-5.087, 4.537, 20.598], [-2.078, 5.54, 20.6], [-1.076, 2.529, 20.595]]}}], "notes_on_the_results": {"notes": ["in cell 1 the two interfaces together are rich in the semiconductor's anions, as the search could choose among a face's endings and add atoms; a real contact with fewer to draw on could have another barrier", "the search could add or remove atoms at the chemical potentials given, as if from a reservoir, and the interface energy includes what that gained; had the two crystals been their only source, with pure elements left over or the alloy's proportions shifted, the same cells would give 1.56 J/m², or less if those elements reacted in turn", "along (001) this ordered alloy is a stack of pure planes, and the search tried only three of each face's four endings, so which parent compound's layer meets the contact, and a surplus of up to a plane, may come from that limit or from only a slight preference"]}, "run_times": ["structure search with the learned potential PET-MAD, 4 runs (118 to 169 atoms): 643 to 800 s each on 16 vCPUs (AMD EPYC).", "r²SCAN relaxation in our DFT code (160 atoms): 218 s on 16 vCPUs (Intel Xeon).", "r²SCAN single point in our DFT code (160 atoms): 1,092 s on 16 vCPUs (AMD EPYC)."]}